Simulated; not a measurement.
{"material": "amorphous Sb₃₇Ge₂₇Te₃₆", "nominal_atomic_percent": {"Ge": 27.0, "Sb": 37.0, "Te": 36.0}, "how_its_cells_were_made": "A learned potential (a NEP) cooled 6 melts of about 100 atoms (starting temperature 1200 K) at 0.7 K/ps, under 0.3 GPa, and another, PET-MAD, annealed them. VASP, in r²SCAN+rVV10 without spin, then relaxed each glass's atoms and volume at 0 K. The melts were cooled under a load, which was chosen to bring six trial glasses near their measured densities. So fast a quench leaves more disorder than a real glass has, and the composition may really crystallise or unmix.", "cell": "Number 5 of 6. One cell's values scatter about the glass's.", "atoms_in_the_cell": {"Ge": 26, "Sb": 36, "Te": 35}, "structure": {"method": "A learned potential's quench, last relaxed in r²SCAN+rVV10 by our DFT code.", "cubic_cell_side_angstrom": 14.484, "positions_angstrom": {"Ge": [[0.82, 3.84, 5.37], [1.65, 5.37, 14.05], [10.64, 12.84, 12.63], [5.49, 0.47, 4.19], [2.74, 5.2, 9.82], [13.95, 4.27, 13.52], [1.52, 7.66, 0.54], [8.23, 9.51, 5.32], [0.31, 4.41, 3.04], [4.76, 11.36, 4.42], [2.11, 12.81, 2.43], [2.11, 12.58, 8.63], [6.74, 9.45, 13.11], [7.54, 14.13, 0.44], [14.47, 6.83, 3.32], [4.72, 11.29, 6.9], [3.33, 5.33, 12.22], [4.02, 5.84, 2.55], [11.15, 1.32, 9.99], [7.64, 8.63, 9.39], [5.33, 12.55, 0.46], [5.63, 4.72, 4.13], [9.1, 2.86, 5.22], [0.67, 8.75, 11.0], [2.5, 14.24, 5.56], [12.72, 11.75, 10.5]], "Sb": [[9.01, 9.02, 11.69], [10.41, 6.49, 3.02], [5.66, 4.05, 6.79], [6.53, 11.09, 8.85], [0.09, 1.92, 0.35], [2.37, 10.14, 7.42], [13.06, 10.86, 2.46], [13.29, 3.38, 7.1], [13.1, 14.12, 13.82], [10.15, 10.83, 2.39], [13.83, 7.73, 5.77], [2.55, 3.81, 1.59], [12.7, 13.48, 3.78], [4.14, 0.78, 12.37], [11.67, 4.78, 0.37], [13.33, 11.95, 6.15], [13.24, 4.12, 10.91], [2.44, 7.9, 3.1], [10.99, 5.8, 10.16], [9.99, 0.62, 1.55], [9.43, 3.41, 9.46], [13.96, 14.28, 10.98], [4.59, 7.64, 12.89], [5.87, 6.29, 0.65], [4.43, 6.49, 8.12], [8.89, 14.4, 9.36], [5.24, 3.5, 12.62], [9.69, 8.27, 1.01], [6.87, 8.91, 1.32], [2.58, 2.61, 9.14], [12.68, 2.94, 2.34], [8.45, 5.04, 6.77], [8.53, 3.16, 12.25], [2.51, 9.63, 13.53], [11.59, 1.72, 5.35], [8.95, 3.15, 2.52]], "Te": [[7.58, 0.43, 12.21], [3.19, 9.04, 9.97], [0.32, 6.23, 9.69], [7.37, 1.06, 6.03], [8.84, 11.82, 14.35], [6.83, 12.72, 3.16], [11.21, 14.46, 7.58], [3.75, 10.46, 1.48], [3.6, 0.12, 0.62], [6.14, 2.57, 2.46], [11.05, 2.34, 13.27], [0.62, 0.48, 3.52], [9.56, 13.64, 3.97], [1.8, 6.16, 6.17], [1.57, 12.38, 11.2], [8.31, 11.75, 6.82], [13.38, 7.75, 1.05], [1.16, 11.05, 4.71], [9.9, 11.86, 10.13], [11.88, 5.77, 6.56], [5.51, 8.92, 5.27], [1.61, 2.07, 11.78], [12.3, 10.67, 12.84], [0.47, 14.31, 7.44], [7.8, 6.37, 4.26], [3.04, 2.47, 5.6], [5.44, 11.61, 12.36], [11.55, 9.77, 4.93], [0.41, 12.08, 0.43], [5.35, 2.64, 9.89], [4.37, 13.82, 8.16], [13.54, 9.71, 9.02], [9.62, 6.36, 12.64], [6.56, 6.33, 9.99], [9.37, 8.21, 7.49]]}}, "density": {"method": "The volume that VASP's r²SCAN+rVV10 gave after the learned potential's quench.", "known_error": "It was about 4% under the measured density in 32 chalcogenide glasses and films.", "g_per_cm3": 5.87}, "thermal_conductivity": {"method": "Calculated by the harmonic theory of Allen and Feldman, in r²SCAN+rVV10 without spin, by our plane-wave PAW DFT code. That relaxed the cell's atoms again at its volume, to 0.003 eV/Å, and found its force constants by perturbation theory, at 300 eV and Γ. They were interpolated to 4×4×4 wavevectors. The long-ranged forces of the Born charges are left out in this cell, where the filled and empty levels at that k-point, which may be a defect's, lie within 0.5 eV, and the levels there are smeared by 0.05 eV. A mode's diffusivity sums its couplings to the others by the heat flux, and we gave that sum's delta function a Gaussian's standard deviation of 0.32 meV, which is four spacings of the lower half of the modes. The modes have Bose–Einstein statistics, and the structure is frozen at every temperature. Anharmonicity, the long free paths of sound waves, any electrons' heat and a film's interfaces are left out.", "known_error": "It usually reads low, and it failed its check on changes. For about 35 chalcogenide glasses and films at room temperature, it gave a median of about 0.75 of the measured value, and 0.6 to 1.15 for eight in ten. Most bulk selenides read about 0.7, as did Ge₂Sb₂Te₅, the best-measured film, while one laboratory's films and two Te-rich glasses mostly read high. It followed the changes among bulk Ge–Ga–Se glasses, but among like tellurides it did worse than assuming none. Other temperatures are unchecked, and many such glasses soften or crystallise below 600 K.", "at_300_k_w_per_m_k": 0.164, "along_x_y_and_z_at_300_k_w_per_m_k": [0.165, 0.166, 0.162], "by_temperature_w_per_m_k": {"100 K": 0.153, "150 K": 0.16, "200 K": 0.162, "250 K": 0.163, "300 K": 0.164, "400 K": 0.165, "500 K": 0.165, "600 K": 0.165}}, "run_times": ["r²SCAN+rVV10 relaxation, perturbation theory and Allen–Feldman sums in our DFT code (97 atoms): 931 s on 16 vCPUs (AMD EPYC)."]}